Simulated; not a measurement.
{"formula": "CsCoUS3", "space_group": "Cmcm", "property": "electric field gradients and quadrupole couplings", "method": {"name": "r²SCAN+rVV10", "program": "dft", "known_error": "In our tests on 74 crystals, none a known magnet or with a U, 83 quadrupole couplings lay typically 10% from the measured ones, but small ones can be far off, and in four salts with nearly degenerate d orbitals Fe's Mössbauer splittings were mostly 1.6 to 3 times too large."}, "notes": ["The gradients are for atoms at rest. Vzz is the tensor's principal value of largest size. A coupling is the size of eQVzz/h, for the isotope's tabulated quadrupole moment Q (Stone, IAEA, INDC(NDS)-0833, 2021). A site's number counts its element's sites in the structure's order.", "Spin–orbit coupling is left out, which can move the gradients at and beside U. In our tests it moved some heavy elements' by next to nothing, and Bi's in Bi₂Se₃ by over half.", "The gradients are those of the magnetic state, whose order, uneven filling of the orbitals or slight distortion can give a site a gradient or an asymmetry that the structure's symmetry forbids. Where it makes a site's atoms differ, the largest is given. An NQR line leaves out the hyperfine field of that order, which would split it.", "The remaining notes are on the crystal's structure and ground state.", "A partly filled 5f shell has several states in r²SCAN, and a calculation can end in one that is up to 0.1 eV per atom above the lowest, with another gap and another ranking of the magnetic orders.", "The ground state's moments on uranium are the spins alone, without the orbital moments that spin–orbit coupling brings. The real moments on uranium, and their order, may be quite different, or they may vanish.", "r²SCAN puts the filled 5f levels of uranium too high and the empty ones too low, which can close a gap, and then makes its magnetic order unreliable.", "r²SCAN+rVV10 can give a metal moments that are too large, or that the real one lacks, and can choose the wrong order."], "caution": "Some of these results are doubtful; see the notes after them.", "structure": {"cell": {"a": 3.925, "b": 15.288, "c": 10.338}, "sites": [["Cs", "4c", 0, 0.2652, 0.25], ["Co", "4c", 0, 0.5419, 0.25], ["U", "4a", 0, 0, 0], ["S", "4c", 0, 0.9518, 0.25], ["S", "8f", 0, 0.3834, 0.56]], "relaxed_in": "r²SCAN+rVV10", "starting_structure": "a calculated one from the Alexandria database"}, "values": {"sites": {"Cs": {"Vzz_1e21_V_per_m2": 7.93, "asymmetry": 0.64, "isotope": "133Cs", "quadrupole_coupling_size_MHz": 0.658, "highest_NQR_line_MHz": 0.135}, "Co": {"Vzz_1e21_V_per_m2": 4.58, "asymmetry": 0.05, "Vzz_axis": "along a", "isotope": "59Co", "quadrupole_coupling_size_MHz": 46.5, "highest_NQR_line_MHz": 9.97}, "U": {"Vzz_1e21_V_per_m2": null}, "S1": {"Vzz_1e21_V_per_m2": 4.11, "asymmetry": 0.61, "isotope": "33S", "quadrupole_coupling_size_MHz": 6.89, "highest_NQR_line_MHz": 3.65}, "S2": {"Vzz_1e21_V_per_m2": 4.35, "asymmetry": 0.1, "isotope": "33S", "quadrupole_coupling_size_MHz": 7.3, "highest_NQR_line_MHz": 3.65}}}, "ground_state": {"method": "r²SCAN+rVV10", "program": "dft", "energy_above_hull_meV_per_atom": null, "magnetic_order": "ferrimagnetic", "kind_of_order_is_decided_in_this_method": false}, "notes_on_the_results": {"notes": ["In 10²¹ V/m², Vzz comes out as +10.8 (asymmetry 0.22) at U. That isn't given as a value, since the f shell may be partly filled, and this calculation can't be relied on for which of its orbitals are filled.", "By Löwdin's projections, Co's d orbitals hold 7.66 electrons, and dxy + dx²−y² − (dxz + dyz)/2 − dz² is +0.10, with z along the axis of Vzz. These counts move charge from anions to cations, so they compare only between sites with like neighbours, and to about 0.03 electron. A positive imbalance makes Vzz more positive, but uneven p orbitals, which aren't counted, often outweigh it.", "At Cs, S1 and S2, a coarser mesh of k-points may change the gradient by up to a quarter, or by 0.04 × 10²¹ V/m² where it is small.", "The remaining notes are on the crystal's structure and ground state.", "Without a U, r²SCAN+rVV10 can turn an insulating sulfide or selenide with moments into a metal, as r²SCAN did GaV₄S₈ in our tests.", "The d and f electrons can settle in several states here, and a plain start needn't reach the lowest. So after a first relaxation and search of the magnetic orders, the DFT code searched for it, on coarse settings and with no symmetry imposed. The r²SCAN+rVV10 structure and order were then found again, starting from that search's orbitals. A lower state may still exist, as in a larger cell. The crystal isn't compared with competing phases, since their orbitals weren't searched in that way. The ground state wasn't run with spin–orbit coupling."]}, "run_times": {"this_property": ["r²SCAN+rVV10 single point with electric field gradients, 2 runs (12 atoms, spin-polarised): 3.4 min (375 k-points) and 5.7 min (648 k-points) on 4 vCPUs (Intel Xeon).", "r²SCAN+rVV10 single point (12 atoms, 320 k-points, spin-polarised): 4.2 min on 4 vCPUs (Intel Xeon).", "Together these used 53 vCPU-minutes."]}}